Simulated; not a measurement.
{"formula": "Ra2PoO", "space_group": "P4/nmm", "property": "electric field gradients and quadrupole couplings", "method": {"name": "r²SCAN+rVV10", "program": "dft", "known_error": "In our tests on 74 crystals, 83 quadrupole couplings of various elements lay typically 10% from the measured ones, and within 25% four times in five, though small ones can be far off."}, "notes": ["The gradients are for atoms at rest. Vzz is the tensor's principal value of largest size. A coupling is the size of eQVzz/h, for the isotope's tabulated quadrupole moment Q (Stone, IAEA, INDC(NDS)-0833, 2021). A site's number counts its element's sites in the structure's order.", "Spin–orbit coupling is left out, which can move the gradients at and beside Po. In our tests it moved some heavy elements' by next to nothing, and Bi's in Bi₂Se₃ by over half.", "The remaining notes are on the crystal's structure and ground state.", "Nearly all the compounds of Po and Ra from which the hull is built are copies of like elements' compounds, so a missing competing phase is likelier than usual.", "Without spin–orbit coupling, the gap in r²SCAN+rVV10 of a compound of Pb, Bi or Po can be far wider than the real one, as it is in PbTe and Bi₂Te₃.", "With spin–orbit coupling a gap in r²SCAN+rVV10 is usually too narrow, so it needn't be nearer the real one than the gap without."], "structure": {"origin_choice": 2, "cell": {"a": 5.239, "c": 10.386}, "sites": [["Ra", "2a", 0.75, 0.25, 0], ["Ra", "2c", 0.25, 0.25, 0.3315], ["Po", "2c", 0.25, 0.25, 0.704], ["O", "2c", 0.25, 0.25, 0.0891]], "relaxed_in": "r²SCAN+rVV10", "starting_structure": "a guess, made by putting other elements into another crystal's structure, with its cell estimated from like compounds, by learned potentials and a fit to DFT's volumes"}, "values": {"sites": {"Ra1": {"Vzz_1e21_V_per_m2": 24.8, "asymmetry": 0.0}, "Ra2": {"Vzz_1e21_V_per_m2": -25.3, "asymmetry": 0.0}, "Po": {"Vzz_1e21_V_per_m2": -4.06, "asymmetry": 0.0}, "O": {"Vzz_1e21_V_per_m2": -1.4, "asymmetry": 0.0, "Vzz_axis": "along c (towards a neighbouring Ra)", "isotope": "17O", "quadrupole_coupling_size_MHz": 0.87, "highest_NQR_line_MHz": 0.261}}}, "ground_state": {"method": "r²SCAN+rVV10", "program": "dft", "energy_above_hull_meV_per_atom": 0, "magnetic_order": "none"}, "notes_on_the_results": {"notes": ["By Löwdin's projections, O's p orbital along the axis of Vzz holds 1.69 electrons, and the two across it 1.66 each on average. These counts move charge from anions to cations, so they compare only between sites with like neighbours, and to about 0.03 electron. In our tests an imbalance of under 0.2 electron followed the gradient poorly.", "We haven't compared a gradient at Ra1, Ra2 and Po with measurement, so the known error doesn't cover it."]}, "run_times": {"this_property": ["r²SCAN+rVV10 single point with electric field gradients (8 atoms, 128 k-points): 35 s on 4 vCPUs (Intel Xeon).", "r²SCAN+rVV10 single point (8 atoms, 128 k-points): 59 s on 4 vCPUs (Intel Xeon).", "Together these used 6.3 vCPU-minutes."]}}